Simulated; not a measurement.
{"formula": "MnAs", "space_group": "P6_3/mmc", "property": "relaxed structure and ground state", "method": {"name": "MS2", "program": "VASP 6.6.1", "in_general": "The crystal is relaxed with density functional theory in VASP, a plane-wave PAW code, using MS2, a meta-GGA functional, with spin. DFT starts from a learned potential's guess (PET-MAD or PET-OMat) where that lies near the starting structure, and from the starting structure too where the guess goes far. A few collinear magnetic orders are tried wherever a moment survives, and the relaxation keeps the starting symmetry unless such an order lowers it. All this is at 0 K, for perfectly ordered crystals, without zero-point energy, spin–orbit coupling, a Hubbard U or long-range dispersion forces. VASP gives the energies, forces and stresses, and our own optimiser moves the atoms and the cell, with the stress corrected for the finite cutoff. In our tests, runs on one structure settled in states up to 0.17 eV per atom apart, and volumes were up to 8% too small.", "caveats": ["In our tests on magnetic metals, MS2's runs in VASP on one structure settled in states up to 0.17 eV per atom apart.", "It is sometimes given in P6₃mc, a subgroup of this structure's P6₃/mmc."]}, "values": {"volume_Å3_per_atom": 16.1, "density_g_per_cm3": 6.7, "formation_energy_eV_per_atom": -0.337, "band_gap_eV": 0.0, "magnetic_order": "ferromagnetic", "net_spin_moment_μB_per_formula_unit": 3.24, "largest_atomic_spin_moment_μB": 3.26}, "structure": {"cell": {"a": 3.685, "c": 5.476}, "sites": [["Mn", "2a", 0, 0, 0], ["As", "2c", "1/3", "2/3", 0.25]], "relaxed_in": "MS2", "starting_structure": "a measured one from the Crystallography Open Database", "before_relaxation": {"space_group": "P6_3/mmc", "cell": {"a": 3.71, "c": 5.691}, "sites": [["Mn", "2a", 0, 0, 0], ["As", "2c", "1/3", "2/3", 0.25]]}}, "measured": ["Measured at an unlisted temperature: a = 3.710 Å and c = 5.691 Å (Wyckoff, Crystal Structures, volume 1, 1963; COD 9008898). That cell is probably in the old kX units, and so may be 0.2% too short. The relaxed volume is 5.1% smaller."], "notes_on_the_results": {"notes": ["Relaxed MnAs: space group P6_3/mmc, 4 atoms in the primitive cell, 16.10 Å³ per atom, 6.70 g/cm³", "Neighbours: Mn has 6 As at 2.53 Å and 2 Mn at 2.74 Å [MnAs₆ octahedron, angles 87 to 93°]. As has 6 Mn at 2.53 Å.", "Formation energy: −0.337 eV per atom, from antiferromagnetic distorted δ-Mn (space group I4/mmm, not its usual form) and grey As (space group R-3m).", "Magnetism: ferromagnetic, with a net moment of 3.24 μB per formula unit (μ₀M = 1.172 T). The moments within atomic spheres, whose radii are about 0.4 of each atom's shortest bond and so grow with it, are Mn 3.26, As −0.14 μB.", "This is the lowest state found from nine collinear starts. On the structure relaxed from parallel spins, rougher runs with fewer k-points give the states these energies in meV per Mn, by the share of Mn–Mn pairs that are opposed: parallel, 0; half at 2.73 Å, none at 3.68 Å and none at 6.37 Å, +26; none at 2.73 Å, 1/3 at 3.68 Å and 2/3 at 6.37 Å, +37; none at 2.73 Å, 2/3 at 3.68 Å and 2/3 at 6.37 Å, +52; all at 2.73 Å, 2/3 at 3.68 Å and 2/3 at 6.37 Å, +83. With each relaxed and with the full k-points, the best other state (all at 2.73 Å, none at 3.68 Å and none at 6.37 Å) lies 5.5 meV per Mn higher. That state (all at 2.73 Å, none at 3.68 Å and none at 6.37 Å) ends in a cell of another shape, which differs from this one by a strain of up to 9%, so the difference isn't a coupling of the spins alone. The list leaves out further states, from +58 up.", "Band gap (MS2): none, so it is a metal. The density of states at the Fermi level, averaged over about 0.1 eV, is 0.50 per eV per atom. Its spin polarisation is 18%, in favour of the majority spin."]}, "run_times": {"this_calculation": ["The learned potential PET-OMat, first guess at the structure, which DFT may not use (4 atoms): 8 s on 4 vCPUs (Intel Xeon).", "VASP, MS2 single point, 6 runs (spin-polarised, light settings): from 95 s (4 atoms, 486 k-points) to 6.1 min (8 atoms, 243 k-points) on 4 vCPUs, summing to 22 min.", "VASP, MS2 single point, 8 runs (spin-polarised): from 4.6 min (8 atoms, 300 k-points, light settings) to 23 min (16 atoms, 216 k-points, light settings) on 16 vCPUs, summing to 95 min.", "The learned potential PET-OMat, finite-difference Hessian to precondition DFT's relaxation, 8 runs: from 8 s to 17 s (both of those: 4 atoms) on 4 vCPUs (Intel Xeon), summing to 79 s.", "VASP, MS2 relaxation, 8 runs (spin-polarised): from 4.6 min (4 atoms, 405 k-points, 3 steps) to 29 min (8 atoms, 144 k-points, 8 steps) on 16 vCPUs, summing to 2.3 h.", "VASP, MS2 single point with band energies (4 atoms, 2,250 k-points, bands at 152 k-points, spin-polarised): 11 min on 16 vCPUs (AMD EPYC).", "Together these used 67 vCPU-hours."]}}